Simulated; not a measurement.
{"property": "formation energy and charge levels of a defect in a 2D semiconductor or insulator", "host": "monolayer PtS₂ (1T)", "formula": "PtS2", "defect": "an interstitial of Ni inside the layer", "symbol": "Ni_i", "series": ["Interstitials in monolayer PtS₂, with what is put in changing", "Monolayers with Ni as an interstitial, with the host changing"], "method": "Plane-wave PAW DFT in our DFT code, on a free-standing monolayer that repeats only in its plane, with no symmetry and no vibrations. r²SCAN+rVV10 made 110 rough relaxations in a cell of 36 sites at one k-point, from different sites, remade bonds, random moves and net spins, and from the lowest neutral shapes among 120 relaxations in a learned potential. The search had no starts from the learned potential PET-MAD. In 3,051 other cases its starts gave a neutral form over 0.1 eV (4% of a typical gap) below the other first starts' in 1.0%, and such a form of another defect in 2.4%. That test covered only neutral states. r²SCAN+rVV10 relaxed the lowest few at each charge in the main cell of 75 sites at Γ, and HSE06, which has no dispersion here, relaxed the lowest few of those, and each charge's shape at the next. r²SCAN+rVV10 also tried HSE06's lowest. rev-vdW-DF2 relaxed only r²SCAN+rVV10's lowest, or failing that HSE06's. Each of these three functionals has its own lattice, which is held. Forces were brought under 0.025 eV/Å. The charges from −2 to +2 were tried. The screened hybrid is a single point on HSE06's structure. It is r²SCAN with a share of exact exchange that follows the sheet's calculated screening, from 7% at short range to 100% at long range. Spin–orbit coupling is only in the values that name it, which are single points with any moment along the normal. Each listed charge's lowest state in the main cell was tested by our DFT code's search for lower electronic states. A charged cell is corrected to a lone defect by our own form of the dielectric-slab correction (after Komsa and others, Phys. Rev. X 4, 031044), with r²SCAN+rVV10's static polarisabilities and the far atoms' potentials.", "lab_check_and_known_error": "This kind missed its lab check for levels, sites and ionisation energies, and passed it for the type of doping. The levels were measured by tunnelling in Mo and W dichalcogenides on substrates, while these sheets are free, and are themselves uncertain by 0.1 to 0.35 eV. With spin–orbit shifts added, HSE06's one-electron levels missed 21 measured depths by 0.30 eV on average (14% of the gap, against a mark of 10%), mostly by being shallower, and ordered 87% of clearly different pairs rightly. Its charge transition levels missed 12 by 0.29 eV (15%), the screened hybrid's by 0.27 (14%), and both ordered only 55% rightly. HSE06 had the measured type of doping in 24 of 26 cases, and the site, shape or spin in 10 of 14, some of them measured on thicker crystals, and two hosts' ionisation energies missed by 3% on average. Before doubtful measurements were set aside those were 25 of 29, 10 of 15 and, for three hosts, 6%. No formation energy was checked against a measurement. In r²SCAN+rVV10, and mostly in Mo and W dichalcogenides, a cell about twice as large moved formation energies and levels by 0.02 eV on average (under 1% of the mean energy or gap), though a shallow carrier's can move by 0.2. In that functional VASP repeated 49 formation energies to 0.02 eV on average (0.7% of their mean size), and 99 levels to under 0.01 eV (0.3% of the gap). In 59 cases from across this kind, a search with three times the starts found an HSE06 state that was over 0.1 eV lower (4% of a typical gap) at 10 of 195 charges, by up to 0.85 eV, though at none in a Mo or W dichalcogenide.", "definitions": "A defect counts as named while its guests stay near their sites and no other atom leaves its own by most of a bond. Other defects of the same atoms, such as swaps, weren't searched in full. Charge transition levels are thermodynamic, between the lowest shapes and spins found at each charge, and include the weakly screened energy of charging a sheet in vacuum. Of the band gaps, only the screened hybrid's and G₀W₀'s have that energy too, so a level just beyond another method's edge (a negative depth) can be inside a free sheet's gap. The screened hybrid's depths can be a few tenths of an eV too large, as its gap is mostly wider than G₀W₀'s and lacks spin–orbit coupling. A substrate or a dielectric would narrow the gap, and make donors and acceptors shallower. A carrier spreads over the cell if its mean weight on the outer half of the atoms is over 60% of that on all. A charge that is only such a carrier isn't counted, and a method that doesn't hold a charge has no value for its levels. A defect that is positive at mid-gap acts as a donor, and one that is negative as an acceptor, while a neutral one may still be a deep trap. There two charges are given where a level lies within 0.1 eV, and a neutral defect's spread carrier counts as given up. The screening length is 2π times the in-plane polarisability. One-electron levels are Kohn–Sham eigenvalues above that method's valence band, aligned by the far atoms with no charge correction. They're among the ten bands on either side of the last filled one, less those that spread over the cell. Without spin or spin–orbit coupling each holds two electrons. HSE06's solid reservoirs have r²SCAN+rVV10's cells, which are scaled to its own minimum unless they hold layers, chains or molecules. In a limit that is rich in one of the host's elements, the monolayer sets the other's, and no further compound is considered. A method in which the monolayer is unstable against its elements has no such limits. Heights count from the bent sheet, and nearest atoms are in Å from the defect's middle, with z along the normal. Moments are Hirshfeld's. A small v is a vacancy.", "notes": ["HSE06 suits metals poorly, so its formation energies that rest on metallic Pt are less sure, though the levels don't rest on that. In HSE06, r²SCAN+rVV10 and rev-vdW-DF2 that metal has a cohesion of about 4.9, 6.1 and 5.9 eV an atom.", "The functionals differ over magnetic metals, and HSE06 suits them least, so formation energies from metallic Ni are less sure, though the levels don't rest on that. In HSE06, r²SCAN+rVV10 and rev-vdW-DF2 that metal has 0.9, 0.7 and 0.6 μB, and a cohesion of 3.4, 4.8 and 4.9 eV an atom.", "Ni_i(+1) has another spin within 0.05 eV in HSE06, so its spin is undecided.", "Ni_i(-1) has another spin within 0.05 eV in HSE06, so its spin is undecided.", "In HSE06 the level to the charge +2 lies well inside the valence band, and isn't listed.", "In HSE06 the level to the charge -2 lies well inside the conduction band, and isn't listed."], "host_values": {"lattice_constants_Å": {"HSE06": [3.525], "r²SCAN+rVV10": [3.524], "rev-vdW-DF2": [3.551]}, "bonds_in_HSE06_Å": {"Pt–S": [2.38]}, "band_gap_eV": {"HSE06": 2.69, "screened hybrid": 3.16, "r²SCAN+rVV10": 2.06, "rev-vdW-DF2": 1.76, "r²SCAN+rVV10 with spin–orbit coupling": 2.02, "G₀W₀ from r²SCAN, on HSE06's structure": 3.03}, "valence_band_from_the_vacuum_eV": {"HSE06": -7.02, "screened hybrid": -7.26, "r²SCAN+rVV10": -6.68, "rev-vdW-DF2": -6.56, "r²SCAN+rVV10 with spin–orbit coupling": -6.6}, "static_screening_length_in_r²SCAN+rVV10_Å": 37.1, "carriers_trapped_by_the_perfect_sheet": {"about": "In the same cells and methods, the sheet with no defect was searched for a pair of holes or of electrons that traps itself, from joined atoms and broken bonds, and in HSE06 for a single carrier, from a few distortions. A positive depth means that they are lower trapped than in the band, and a negative one that the state is metastable. No barrier to trapping was calculated, and none of this was checked against a measurement.", "states": [{"carriers": "an electron", "structure_in_HSE06": "No bond is made or broken. The largest moment is 0.37 μB, on Pt.", "transition": "(0/-1)", "below_the_conduction_band_eV": {"HSE06": -0.29, "screened hybrid": 0.0}}, {"carriers": "a hole", "structure_in_HSE06": "No bond is made or broken. The largest moment is 0.27 μB, on S.", "transition": "(+1/0)", "above_the_valence_band_eV": {"HSE06": -0.38}}]}, "formation_energy_eV_per_formula_unit": {"HSE06": -1.43, "r²SCAN+rVV10": -1.1, "rev-vdW-DF2": -0.99}}, "formation_energy_when_neutral_eV": {"from fcc Ni": {"HSE06": 1.32, "r²SCAN+rVV10": 1.77, "rev-vdW-DF2": 2.06}}, "energy_released_as_the_free_neutral_atom_joins_the_sheet_eV": {"HSE06": 2.04, "r²SCAN+rVV10": 3.08, "rev-vdW-DF2": 2.81}, "charge_with_the_Fermi_level_at_mid_gap": {"HSE06": "0", "screened hybrid": "0", "r²SCAN+rVV10": "0", "rev-vdW-DF2": "0"}, "charges_stable_within_the_gap": {"HSE06": [1, 0, -1], "screened hybrid": [1, 0, -1]}, "charge_transition_levels": [{"transition": "(+1/0)", "caution": "Some of these results are doubtful; see the notes after them.", "from_the_vacuum_eV": {"HSE06": -6.85, "screened hybrid": -6.73, "r²SCAN+rVV10": -6.52, "rev-vdW-DF2": -6.41, "r²SCAN+rVV10 with spin–orbit coupling": -6.52}, "above_the_valence_band_eV": {"HSE06": 0.16, "screened hybrid": 0.54, "r²SCAN+rVV10": 0.16, "rev-vdW-DF2": 0.16, "r²SCAN+rVV10 with spin–orbit coupling": 0.08}, "below_the_conduction_band_eV": {"HSE06": 2.52, "screened hybrid": 2.62, "r²SCAN+rVV10": 1.9, "rev-vdW-DF2": 1.6, "r²SCAN+rVV10 with spin–orbit coupling": 1.93}, "notes_on_the_results": {"caution": ["At the charge +1 the same atoms were 0.4 eV lower as another defect, in r²SCAN+rVV10's rough search, which isn't counted."]}}, {"transition": "(0/-1)", "from_the_vacuum_eV": {"HSE06": -5.03, "screened hybrid": -5.08, "r²SCAN+rVV10": -5.03, "rev-vdW-DF2": -5.03, "r²SCAN+rVV10 with spin–orbit coupling": -5.04}, "above_the_valence_band_eV": {"HSE06": 1.99, "screened hybrid": 2.19, "r²SCAN+rVV10": 1.65, "rev-vdW-DF2": 1.53, "r²SCAN+rVV10 with spin–orbit coupling": 1.56}, "below_the_conduction_band_eV": {"HSE06": 0.7, "screened hybrid": 0.97, "r²SCAN+rVV10": 0.41, "rev-vdW-DF2": 0.23, "r²SCAN+rVV10 with spin–orbit coupling": 0.46}}], "agreement_of_the_methods": "HSE06, r²SCAN+rVV10 and rev-vdW-DF2 agree on the sign of the formation energy from the elements, and span 0.74 eV, or 36% of the largest. HSE06, screened hybrid, r²SCAN+rVV10 and rev-vdW-DF2 agree on its charge at mid-gap. From the vacuum, the 4 functionals' (+1/0) levels span 0.44 eV, or 16% of HSE06's gap. From the vacuum, the 4 functionals' (0/-1) levels span 0.05 eV, or 2% of HSE06's gap.", "states": [{"charge": 1, "method": "HSE06", "net_spin_μB": 3, "structure": "One Pt lies 1.41 Å along the normal and 0.17 Å sideways from a site of Pt, with 3 S at 2.25 Å and 1 Ni at 2.58 Å. From it, that site's other neighbours are 3 S at 3.37 and 3.72 (×2) Å. One Ni lies 1.15 Å along the normal and 0.10 Å sideways from a site of Pt, with 3 S at 2.27 Å and 1 Pt at 2.58 Å.", "largest_moments_μB": ["Ni 1.62", "Pt 0.31", "S 0.13", "S 0.13", "S 0.10", "S 0.09", "S 0.09"], "Bader_charges_e": ["Pt +0.23", "Ni +0.88"], "one_electron_levels_in_the_gap_eV": {"HSE06": ["0.15: up, filled, 68% on S, 28% on Pt", "1.42: up, empty, 53% on S, 47% on Pt", "2.62: up, empty, 58% on S, 42% on Pt", "0.79: down, empty, 61% on S, 35% on Pt", "1.52: down, empty, 52% on S, 46% on Pt", "2.43: down, empty, 42% on Ni, 38% on S, 20% on Pt", "2.49: down, empty, 56% on Ni, 23% on S, 21% on Pt"], "r²SCAN+rVV10 with spin–orbit coupling": ["0.07: filled", "0.17: filled", "0.54: empty", "0.82: empty", "0.96: empty", "1.07: empty", "1.12: empty", "1.96 (×2): empty"]}, "charge_correction_eV": 0.81, "nearest_atoms": ["Pt 0.13 0.08 1.41", "Ni -0.11 -0.06 -1.15", "S -1.81 -1.05 1.36", "S 1.90 -1.31 1.44", "S -0.18 2.30 1.44", "S 1.84 1.07 -1.31", "S -1.98 1.20 -1.44", "S 0.05 -2.31 -1.44", "Pt -3.49 0.03 -0.02", "Pt -1.72 -3.04 -0.02", "Pt 3.46 -0.05 0.06", "Pt 1.69 3.02 0.06", "Pt 1.77 -3.12 -0.04", "Pt -1.81 3.09 -0.04"], "next_states_found": [{"higher_by_eV": {"HSE06": 0.04}, "net_spin_μB": 1, "structure": "One Pt lies 1.40 Å along the normal and 0.16 Å sideways from a site of Pt, with 3 S at 2.25 Å and 1 Ni at 2.59 Å. From it, that site's other neighbours are 3 S at 3.38 and 3.71 (×2) Å. One Ni lies 1.16 Å along the normal and 0.11 Å sideways from a site of Pt, with 3 S at 2.27 Å and 1 Pt at 2.59 Å."}, {"higher_by_eV": {"HSE06": 0.39}, "net_spin_μB": 5, "structure": "One Pt lies 1.71 Å along the normal from a site of Pt, with 3 S at 2.29 Å and 1 Ni at 2.48 Å. From it, that site's other neighbours are 3 S at 3.73 Å. One Ni lies 0.77 Å along the normal from a site of Pt, with 3 S at 2.23 Å and 1 Pt at 2.48 Å."}]}, {"charge": 0, "method": "HSE06", "net_spin_μB": 2, "structure": "One Pt lies 1.31 Å along the normal and 0.30 Å sideways from a site of Pt, with 3 S at 2.25 (×2) and 2.27 Å and 1 Ni at 2.53 Å. From it, that site's other neighbours are 3 S at 3.20 and 3.69 (×2) Å. One Ni lies 1.17 Å along the normal and 0.13 Å sideways from a site of Pt, with 3 S at 2.27 Å and 1 Pt at 2.53 Å.", "largest_moments_μB": ["Ni 1.58", "Pt 0.12", "S 0.09"], "Bader_charges_e": ["Pt +0.22", "Ni +0.86"], "one_electron_levels_in_the_gap_eV": {"HSE06": ["0.14: up, filled, 70% on S, 23% on Pt, 7% on Ni", "0.31: up, filled, 67% on S, 30% on Pt", "1.95: up, empty, 50% on S, 49% on Pt", "0.36: down, filled, 66% on S, 28% on Pt, 6% on Ni", "1.99: down, empty, 50% on S, 49% on Pt", "2.62: down, empty, 46% on S, 28% on Pt, 25% on Ni", "2.67: down, empty, 37% on S, 35% on Ni, 29% on Pt"], "r²SCAN+rVV10 with spin–orbit coupling": ["0.06: filled", "0.11 (×2): filled", "0.23: filled", "0.36: filled", "0.43: filled", "1.22: empty", "1.27: empty", "1.54: empty", "1.66: empty"]}, "nearest_atoms": ["Pt 0.21 0.12 1.31", "Ni -0.16 -0.09 -1.18", "S 1.88 -1.38 1.41", "S -0.26 2.32 1.41", "S 0.05 -2.33 -1.43", "S -2.00 1.21 -1.44", "S -1.76 -1.01 1.32", "S 1.81 1.04 -1.30", "Pt -1.73 -3.05 -0.01", "Pt -3.50 0.03 -0.01", "Pt 3.43 -0.09 0.06", "Pt 1.64 3.01 0.06", "Pt 1.77 -3.18 -0.06", "Pt -1.87 3.12 -0.06"], "next_states_found": [{"higher_by_eV": {"HSE06": 0.29}, "net_spin_μB": 4, "structure": "One Pt lies 1.86 Å along the normal from a site of Pt, with 3 S at 2.29 Å and 1 Ni at 2.58 Å. From it, that site's other neighbours are 3 S at 3.89 Å. One Ni lies 0.72 Å along the normal from a site of Pt, with 3 S at 2.28 Å and 1 Pt at 2.58 Å."}, {"higher_by_eV": {"HSE06": 0.34}, "net_spin_μB": 4, "structure": "One Pt lies 1.58 Å along the normal from a site of Pt, with 3 S at 2.28 Å and 1 Ni at 2.59 Å. From it, that site's other neighbours are 3 S at 3.60 and 3.74 (×2) Å. One Ni lies 1.00 Å along the normal and 0.12 Å sideways from a site of Pt, with 3 S at 2.26 (×2) and 2.28 Å and 1 Pt at 2.59 Å."}]}, {"charge": -1, "method": "HSE06", "net_spin_μB": 3, "structure": "One Pt lies 1.45 Å along the normal and 0.23 Å sideways from a site of Pt, with 3 S at 2.26 (×2) and 2.32 Å and 1 Ni at 2.51 Å. From it, that site's other neighbours are 3 S at 3.36 and 3.72 (×2) Å. One Ni lies 1.03 Å along the normal and 0.11 Å sideways from a site of Pt, with 3 S at 2.26 Å and 1 Pt at 2.51 Å.", "largest_moments_μB": ["Ni 1.57", "Pt 0.59", "S 0.19", "S 0.11", "S 0.06", "S 0.06"], "Bader_charges_e": ["Pt +0.09", "Ni +0.86"], "one_electron_levels_in_the_gap_eV": {"HSE06": ["0.06: up, filled, 73% on S, 24% on Pt", "0.13 (×2): up, filled, 71% on S, 26% on Pt", "0.25: up, filled, 67% on S, 26% on Pt, 8% on Ni", "0.76: up, filled, 59% on S, 39% on Pt", "1.25: up, filled, 54% on S, 45% on Pt", "0.14: down, filled, 66% on S, 19% on Pt, 15% on Ni", "0.24: down, filled, 66% on S, 32% on Pt", "0.27: down, filled, 63% on S, 37% on Pt", "0.86: down, filled, 59% on S, 39% on Pt", "2.47: down, empty, 51% on S, 49% on Pt"], "r²SCAN+rVV10 with spin–orbit coupling": ["0.05 (×3): filled", "0.13 (×2): filled", "0.28: filled", "0.32: filled", "0.39: filled", "0.43: filled", "0.68: filled", "0.77: filled", "1.11: filled", "1.67: empty", "1.79: empty", "1.88: empty"]}, "charge_correction_eV": 0.81, "nearest_atoms": ["Pt 0.00 0.19 -1.46", "Ni 0.00 -0.15 1.02", "S -2.10 1.04 -1.43", "S 2.10 1.04 -1.43", "S 2.02 -1.10 1.38", "S -2.02 -1.10 1.39", "S 0.00 2.10 1.29", "S 0.00 -2.12 -1.29", "Pt 1.77 -3.04 0.03", "Pt -1.77 -3.04 0.03", "Pt -1.78 2.97 -0.04", "Pt 1.78 2.97 -0.04", "Pt 3.61 -0.04 0.01", "Pt -3.61 -0.04 0.01"], "next_states_found": [{"higher_by_eV": {"HSE06": 0.04}, "net_spin_μB": 1, "structure": "One Pt lies 1.46 Å along the normal and 0.22 Å sideways from a site of Pt, with 3 S at 2.26 (×2) and 2.32 Å and 1 Ni at 2.51 Å. From it, that site's other neighbours are 3 S at 3.37 and 3.72 (×2) Å. One Ni lies 1.03 Å along the normal and 0.10 Å sideways from a site of Pt, with 3 S at 2.27 Å and 1 Pt at 2.51 Å. Its moments are opposed (a broken-symmetry state), so this isn't a true gap between multiplets."}]}], "lowest_neutral_shapes_of_the_search": [{"method": "r²SCAN+rVV10, roughly, in the small cell", "above_the_lowest_eV": 0.0, "net_spin_μB": 2, "structure": "One Pt lies 1.31 Å along the normal and 0.27 Å sideways from a site of Pt, with 3 S at 2.25 (×2) and 2.27 Å and 1 Ni at 2.50 Å. From it, that site's other neighbours are 3 S at 3.22, 3.60 and 3.66 Å. One Ni lies 1.15 Å along the normal and 0.15 Å sideways from a site of Pt, with 3 S at 2.21 (×2) and 2.23 Å and 1 Pt at 2.50 Å."}, {"method": "r²SCAN+rVV10, roughly, in the small cell", "above_the_lowest_eV": 0.29, "net_spin_μB": 4, "structure": "One Pt lies 1.49 Å along the normal from a site of Pt, with 3 S at 2.27 Å and 1 Ni at 2.53 Å. From it, that site's other neighbours are 3 S at 3.50, 3.60 and 3.70 Å. One Ni lies 1.03 Å along the normal and 0.11 Å sideways from a site of Pt, with 3 S at 2.20 and 2.23 (×2) Å and 1 Pt at 2.53 Å."}, {"method": "r²SCAN+rVV10, roughly, in the small cell", "above_the_lowest_eV": 0.34, "net_spin_μB": 4, "structure": "One Pt lies 1.83 Å along the normal from a site of Pt, with 3 S at 2.28 Å and 1 Ni at 2.55 Å. From it, that site's other neighbours are 3 S at 3.85 Å. One Ni lies 0.71 Å along the normal from a site of Pt, with 3 S at 2.24 Å and 1 Pt at 2.55 Å."}, {"method": "r²SCAN+rVV10, roughly, in the small cell", "above_the_lowest_eV": 0.55, "net_spin_μB": 2, "structure": "One Pt lies 1.80 Å along the normal and 0.49 Å sideways from a site of Pt, with 3 S at 2.26 (×2) and 2.42 Å and 1 Ni at 2.40 Å. From it, that site's other neighbours are 3 S at 3.38, 3.97 and 4.00 Å. One Ni lies 0.50 Å along the normal and 0.19 Å sideways from a site of Pt, with 4 S at 2.24 (×2) and 2.26 (×2) Å and 1 Pt at 2.40 Å."}], "run_times": ["r²SCAN+rVV10 single point in our DFT code (36 atoms): 13 s on 4 vCPUs (AMD EPYC).", "r²SCAN+rVV10 rough relaxations of the search, up to eight in turn, in our DFT code, 24 runs (37 atoms): 71 to 1,529 s each on 4 vCPUs (AMD EPYC 9755).", "relaxations with a learned potential, and not DFT (37 atoms): 7 s on one shared H100.", "r²SCAN+rVV10 single point in our DFT code, 7 runs (75 to 76 atoms): 23 to 114 s each on 16 vCPUs (AMD EPYC, AMD EPYC 9755, Intel Xeon 6975P-C).", "r²SCAN+rVV10 relaxation in our DFT code, 18 runs (76 atoms): 98 to 343 s each on 16 vCPUs (AMD EPYC 9755, Intel Xeon 6975P-C).", "HSE06 single point in our DFT code (75 atoms): 12 s on one H200.", "HSE06 relaxation in our DFT code, 24 runs (76 atoms): 14 to 46 s each on one H100.", "HSE06 search for a lower electronic state in our DFT code, 6 runs (76 atoms): 30 to 51 s each on one H100.", "r²SCAN+rVV10 search for a lower electronic state in our DFT code, 5 runs (76 atoms): 255 to 379 s each on 16 vCPUs (AMD EPYC 9755, Intel Xeon 6975P-C).", "screened hybrid single point in our DFT code (75 atoms): 20 s on one H200.", "screened hybrid single point with a search for a lower electronic state in our DFT code, 5 runs (76 atoms): 74 to 100 s each on one H100.", "rev-vdW-DF2 single point in our DFT code (75 atoms): 12 s on 16 vCPUs (AMD EPYC).", "rev-vdW-DF2 relaxation with a search for a lower electronic state in our DFT code, 5 runs (76 atoms): 111 to 219 s each on 16 vCPUs (AMD EPYC 9755, Intel Xeon 6975P-C).", "r²SCAN+rVV10 spin–orbit single point in our DFT code (75 atoms): 12 s on one H200.", "r²SCAN+rVV10 spin–orbit single point with a search for a lower electronic state in our DFT code, 5 runs (76 atoms): 23 to 30 s each on one H100."]}